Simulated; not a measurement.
{"formula": "BaMnO3", "space_group": "P6_3/mmc", "property": "the optical frequencies, with the atoms that move in each", "method": {"name": "lattice dynamics at Γ, starting from the crystal as relaxed in r²SCAN", "program": "our DFT code", "run_in": "r²SCAN", "as_run": ["Our DFT code calculated the vibrations at Γ from displacements in r²SCAN, for the relaxed crystal, in its magnetic order and averaged over that order's domains."], "in_general": "The harmonic frequencies at the zone centre of the primitive cell are calculated in the ground state's own method and magnetic order, for a metal or an insulator. They leave out the longitudinal shift, anharmonicity and the rest of the zone, so they can't show that a crystal is stable. Against 15 or more crystals' measurements, r²SCAN's and HSE06's highest frequency was typically 2 or 3% off, more if soft. Our DFT code gives the force constants, or VASP the forces on displaced atoms, from which our own scripts take them. The scripts impose the crystal's symmetry and the acoustic sum rule, and find the modes."}, "notes": ["Our DFT code calculated the vibrations at Γ from displacements in r²SCAN, for the relaxed crystal, in its magnetic order and averaged over that order's domains."], "values": {"lowest_optical_vibration_at_Γ_in_cm⁻¹": 32, "highest_vibration_at_Γ_without_the_longitudinal_shift_in_cm⁻¹": 676}, "structure": {"cell": {"a": 5.712, "c": 4.805}, "sites": [["Ba", "2c", "1/3", "2/3", 0.25], ["Mn", "2a", 0, 0, 0], ["O", "6h", 0.8517, 0.7034, 0.25]], "relaxed_in": "r²SCAN", "starting_structure": "a calculated one from the Materials Project"}, "notes_on_the_results": {"notes": ["Optical vibrations at Γ in cm⁻¹, each with the element that has the largest share of its kinetic energy: 32 (43% Ba), 71 (100% Ba), 115 (×2, 100% Ba), 137 (×2, 43% Ba), 143 (100% O), 246 (×2, 98% Mn), 269 (100% O), 345 (×2, 100% O), 371 (52% O), 401 (×2, 90% O), 401 (×2, 98% O), 420 (×2, 100% O), 428 (67% Mn), 540 (×2, 100% O), 564 (100% O), 612 (×2, 61% O), 653 (67% O), 676 (100% O). In a polar crystal these are the transverse frequencies.", "Each element's frequency in cm⁻¹, if one of its atoms moved in every primitive cell, all in step, with the other atoms held, as a root mean square over sites and directions: Ba 91, Mn 363 and O 443. The root mean square of all the frequencies at Γ, with the three acoustic ones as zero, is 382 cm⁻¹."]}, "run_times": {"this_calculation": ["Our DFT code, r²SCAN finite-difference Γ-point phonons with their ground state (20 atoms, 60 k-points, spin-polarised): 6.0 min on 16 vCPUs (AMD EPYC)."]}}